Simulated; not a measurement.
{"formula": "BaSr9Ca2", "space_group": "P4/mmm", "property": "magnetic ground state among collinear orders", "method": {"name": "r²SCAN", "program": "dft", "known_error": "On metals with no moment on V to Ni or in an f shell in our tests, it told rightly whether a magnet has a net moment or is an antiferromagnet in 4 of 7, gave moments to 7 of 18 that have no magnetic order, and made weak magnets' moments several times too large. Its competing phases and elements may have used any of our builds. Put on one zero, their energies agreed within 0.13 meV per atom in nine of ten, but about one magnetic run in fifty ended in another state."}, "notes": ["The moments are spins alone, and a site's is that within a sphere whose radius is about 0.4 of its atom's shortest bond.", "A label such as Sr1 counts that element's sites, in the structure's order."], "caution": "Some of these results are doubtful; see the notes after them.", "values": {"magnetic_order": "ferromagnetic", "kind_of_order_is_decided_in_this_method": false, "net_moment_μB_per_formula_unit": 2.1, "magnetisation_T": 0.037, "site_moments_μB": {"Ba": 0.05, "Sr1": 0.03, "Sr2": 0.07, "Sr3": 0.07, "Sr4": 0.05, "Ca": 0.07}, "spin_polarisation_at_fermi_level_percent": -11, "list_of_orders": [{"order": "parallel spins", "energy_meV_per_magnetic_atom": 0}, {"order": "no moments", "energy_meV_per_magnetic_atom": 4.7}]}, "structure": {"cell": {"a": 6.057, "c": 18.186}, "sites": [["Ba", "1a", 0, 0, 0], ["Sr", "1c", 0.5, 0.5, 0], ["Sr", "2e", 0, 0.5, 0.5], ["Sr", "2h", 0.5, 0.5, 0.3393], ["Sr", "4i", 0, 0.5, 0.1771], ["Ca", "2g", 0, 0, 0.3383]], "relaxed_in": "r²SCAN", "starting_structure": "a calculated one from the Alexandria database"}, "ground_state": {"method": "r²SCAN", "program": "dft", "energy_above_hull_meV_per_atom": 25}, "notes_on_the_results": {"notes": ["By their coarse meshes of k-points, the list's energies can be several meV off.", "The polarisation is averaged over about 0.1 eV, and is negative since it favours the minority spin.", "The magnetic order is undecided, since the lowest states are too close to rank with confidence. One of them has no moments, and the values are for another. DFT often gives a metal weak moments that the real one lacks, so this one's may not be real.", "This is the lowest state found from eight collinear starts. The list's distances and energies, per magnetic atom, are from rougher runs with fewer k-points, on the structure relaxed from parallel spins. With the two compared states relaxed and with the full k-points, the best other state lies 3.7 meV per magnetic atom higher. The atoms that count as magnetic here are all of the Ba, 8/9 of the Sr and all of the Ca."]}}